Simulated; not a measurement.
{"formula": "Ba2Pd12Si7", "space_group": "P-6", "property": "band gap", "method": {"name": "HSE06, without phonons or spin–orbit coupling", "program": "dft", "known_error": "In our tests HSE06 closed several narrow gaps, of up to 0.3 eV, and an optical one of 0.75 eV. A zero can also be false where the real crystal has a lower symmetry."}, "structure": {"cell": {"a": 10.25, "c": 3.844}, "sites": [["Ba", "1a", 0, 0, 0], ["Ba", "1d", "1/3", "2/3", 0.5], ["Pd", "3j", 0.1004, 0.3898, 0], ["Pd", "3j", 0.402, 0.2145, 0], ["Pd", "3k", 0.0484, 0.7635, 0.5], ["Pd", "3k", 0.5363, 0.0998, 0.5], ["Si", "1e", "2/3", "1/3", 0], ["Si", "3j", 0.0574, 0.6171, 0], ["Si", "3k", 0.2753, 0.0415, 0.5]], "relaxed_in": "r²SCAN", "starting_structure": "a calculated one from the Alexandria database"}, "values": {"band_gap_eV": 0.0}, "ground_state": {"method": "r²SCAN", "program": "dft", "energy_above_hull_meV_per_atom": 69, "band_gap_eV": 0.0, "magnetic_order": "none"}, "run_times": {"this_property": ["HSE06 single point with band energies (21 atoms, 63 k-points, bands at 8 k-points): 93 s on 16 vCPUs (AMD EPYC)."]}}